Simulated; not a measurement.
{"formula": "La2Mg4RuPd", "space_group": "Amm2", "property": "orbital make-up of the electronic states", "method": {"name": "r²SCAN, with Löwdin's projections of the states", "program": "our DFT code", "known_error": "In our tests on 61 crystals, our DFT code and VASP agreed within 0.05 eV on a centre and 1 point on a share nine times in ten, but another choice of orbitals often changes a share by 10 to 60% of itself, and typically moves a centre by 0.1 eV, or by 0.3 for an early metal's d and 0.7 for a metal's p."}, "notes": ["Our DFT code projects the states on free atoms' orbitals, made orthogonal by Löwdin's method, and our own script averages over energy, so counts and shares are approximate.", "A shell's centre is the mean energy of the middle 80% of its filled states, over all its element's atoms, and its marks are the means around their 10% and 90% points. Its count includes its share of the bonds, so a formally empty shell has one too.", "Energies are from the Fermi level, and states are counted down to −12 eV, or −17 for La 5d. A shell may have gaps between its marks, so its centre is a mean and needn't be a level. Weight in a distant band can pull a mark far out, and the centre too.", "Densities of states are of both spins, and are converged to about 5%, except beside narrow peaks and in dips. Those at the Fermi level are averaged over about 0.1 eV, so beside a steep edge they take in its tail.", "The d shell of La is wide enough to take in part of the neighbours' states, so its weight in the filled states and at the Fermi level can be too high.", "The f shell of La is empty in the free atom, so its count is mixed in from other states, and its weight in the filled states and at the Fermi level depends much on the projection."], "caution": "Some of these results are doubtful; see the notes after them.", "structure": {"cell": {"a": 8.098, "b": 4.491, "c": 10.362}, "sites": [["La", "2a", 0, 0, 0], ["La", "2b", 0.5, 0, 0.1026], ["Mg", "4c", 0.1948, 0, 0.7012], ["Mg", "4c", 0.2992, 0, 0.3841], ["Ru", "2a", 0, 0, 0.2302], ["Pd", "2b", 0.5, 0, 0.8255]], "relaxed_in": "r²SCAN", "starting_structure": "a calculated one from the Open Quantum Materials Database"}, "values": {"filled_shells": {"La 5d": {"electrons_per_atom": 2.6, "centre_eV": -1.85, "lower_mark_eV": -3.8, "upper_mark_eV": -0.3}, "La 4f": {"electrons_per_atom": 0.2, "centre_eV": -1.5, "lower_mark_eV": -3.2, "upper_mark_eV": -0.2}, "Ru 4d": {"electrons_per_atom": 7.8, "centre_eV": -1.87, "lower_mark_eV": -2.8, "upper_mark_eV": -0.8}, "Pd 4d": {"electrons_per_atom": 9.5, "centre_eV": -3.37, "lower_mark_eV": -3.9, "upper_mark_eV": -2.6}}, "states_at_the_fermi_level_per_eV_per_atom": 0.62, "mean_states_per_eV_per_atom_in_ranges_from_the_fermi_level": {"−1.5 to 0 eV": 0.61, "−0.3 to 0 eV": 0.63, "0 to 0.3 eV": 0.66, "0 to 1.5 eV": 0.59}, "shares_at_the_fermi_level_percent": {"La 5d": 40, "Ru 4d": 12, "La 4f": 5, "Pd 4d": 2, "the rest": 41}, "states_at_the_fermi_level_per_eV_per_atom_of_its_element": {"La 5d": 1.0, "La 4f": 0.11, "Ru 4d": 0.6, "Pd 4d": 0.12}}, "ground_state": {"method": "r²SCAN", "program": "our DFT code", "energy_above_hull_meV_per_atom": 15, "magnetic_order": "none"}, "notes_on_the_results": {"notes": ["Within 1.5 eV of the Fermi level the density of states, per eV and atom and averaged over about 0.1 eV, is highest (0.89) at the upper end of that range. Within 1.5 eV of the Fermi level it is lowest (0.40) at −1.25 eV.", "The rest of the states lies in shells that aren't named, such as most elements' outer s, or in no orbital, as between the atoms. At the Fermi level it is so large that the named shells are a poor description. Most metals' empty p shells aren't projected on, so their neighbours' counts and shares take in part of that weight.", "The remaining notes are on the crystal's structure and ground state.", "The crystal's relaxation moved far from the starting structure."]}, "run_times": {"this_property": ["Our DFT code, r²SCAN single point with density of states (8 atoms, 405 k-points, 2,048-point k-mesh for the density of states): 45 s on 16 vCPUs (AMD EPYC)."]}}